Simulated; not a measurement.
{"formula": "TlRhMo2O8", "space_group": "P-3m1", "property": "relaxed structure and formation energy", "method": {"name": "r²SCAN", "program": "our DFT code", "known_error": "On oxides and halides in our tests, it missed measured formation enthalpies by 0.07 eV per atom and volumes by 1% on average. Its competing phases and elements may have used any of our builds. Put on one zero, their energies agreed within 0.13 meV per atom in nine of ten, but about one magnetic run in fifty ended in another state."}, "notes": ["A learned potential took the relaxation's first steps, and DFT finished it. No distortion of lower symmetry was looked for, except any that an order of spins or orbitals brings, so the crystal may be unstable against one.", "The values with spin–orbit coupling rest on a further run, with no atom moved. All the others leave it out. In our tests on six compounds, our DFT code and VASP differed by 0.01 eV per atom on average in the coupling's effect on the formation energy.", "The hull is built from a list of measured and predicted phases of these elements, in the same method. Most of those were relaxed by a learned potential and then loosely by DFT, which in a few left the potential's cell as it was.", "In our tests the cohesive energies of 22 transition metals missed by 0.4 eV per atom on average, and a compound carries its elements' errors in proportion.", "Without spin–orbit coupling, which lowers free atoms of Tl, Pb, Bi and Po, the cohesive energy is too high.", "A label such as O1 counts that element's sites, in the structure's order.", "The formation energy is relative to hcp Tl, fcc Rh, bcc Mo and O₂ molecules.", "Our list of phases has no other structure of this formula, so none was compared.", "In our tests on compounds of Rh, Ir, Pd, Pt or Au with oxygen or a halogen, the gap in r²SCAN was typically 30 to 50% narrower than HSE06's, which may itself be too wide."], "values": {"formation_energy_eV_per_atom": -1.717, "energy_above_hull_meV_per_atom": 19, "cohesive_energy_eV_per_atom": 5.18, "band_gap_eV": 2.07, "gap_is_direct": false, "least_direct_gap_eV": 2.19, "density_g_per_cm3": 5.03, "volume_Å3_per_atom": 17.24, "magnetic_order": "none", "formation_energy_with_spin_orbit_eV_per_atom": -1.702, "band_gap_with_spin_orbit_eV": 2.06, "least_direct_gap_with_spin_orbit_eV": 2.17, "dimensions_of_bonding": 3, "is_polar": false, "nearest_neighbours_Å": {"Mo–O": 1.72, "Rh–O": 1.98, "Tl–O": 2.96}, "neighbours": {"Tl": "12 O (6 at 2.96 and 6 at 3.30 Å)", "Rh": "6 O at 1.98 Å [RhO₆ octahedron]", "Mo": "4 O (1 at 1.72 and 3 at 1.78 Å) [MoO₄ tetrahedron]", "O1": "1 Mo at 1.72 Å and 3 Tl at 3.30 Å", "O2": "1 Mo at 1.78 Å, 1 Rh at 1.98 Å (Mo–O–Rh 161°) and 1 Tl at 2.96 Å"}, "shortest_distances_of_other_pairs_Å": {"Tl–Rh": 3.67, "Rh–Mo": 3.71, "Tl–Mo": 3.83}, "lowest_mixture_of_other_formulas": [{"formula": "Tl2Mo4O13", "space_group": "Pbca", "share_of_atoms": 0.792, "formation_energy_eV_per_atom": -1.958, "structure_is_from": "the Materials Project"}, {"formula": "Rh2O3", "space_group": "Pbcn", "share_of_atoms": 0.208, "formation_energy_eV_per_atom": -0.894, "structure_is_from": "the Materials Project"}], "energy_above_that_mixture_meV_per_atom": 19}, "structure": {"cell": {"a": 5.702, "c": 7.348}, "sites": [["Tl", "1a", 0, 0, 0], ["Rh", "1b", 0, 0, 0.5], ["Mo", "2d", "1/3", "2/3", 0.2661], ["O", "2d", "1/3", "2/3", 0.0315], ["O", "6i", 0.1617, 0.8383, 0.3399]], "relaxed_in": "r²SCAN", "before_relaxation": {"source": "a calculated one from the Alexandria database", "space_group": "P-3m1", "cell": {"a": 5.786, "c": 7.609}, "sites": [["Tl", "1a", 0, 0, 0], ["Rh", "1b", 0, 0, 0.5], ["Mo", "2d", "1/3", "2/3", 0.2721], ["O", "2d", "1/3", "2/3", 0.0416], ["O", "6i", 0.1606, 0.8394, 0.3425]]}}, "notes_on_the_results": {"notes": ["Through its 12 O, Tl shares faces with 2 Rh, and edges with 6 Tl and 6 Mo. Through its 6 O, Rh shares faces with 2 Tl, and corners with 6 Mo. Through its 4 O, Mo shares edges with 3 Tl, and corners with 3 Rh.", "No moments survive from a start with parallel spins.", "The band gap is indirect, from L to a point near k = (0.17, 0.17, 0.5). The least direct gap lies at a point near k = (0.17, 0.17, 0). Here k is in the reciprocal axes of the conventional cell."]}, "run_times": {"relaxation_and_ground_state": ["The learned potential PET-MAD, first guess at the structure, which DFT may not use (12 atoms): 14 s on 4 vCPUs (AMD EPYC).", "Our DFT code, r²SCAN single point, 2 runs (12 atoms): 6 s (36 k-points) and 10 s (48 k-points, spin-polarised) on 4 vCPUs (Intel Xeon).", "Our DFT code, r²SCAN relaxation (12 atoms, 48 k-points, 7 steps): 14 s on 4 vCPUs (Intel Xeon).", "Our DFT code, r²SCAN relaxation (12 atoms, 240 k-points, 2 steps): 6 s on 16 vCPUs (Intel Xeon).", "Our DFT code, r²SCAN single point with band energies, 2 runs (12 atoms, 48 k-points): 11 s (bands at 40 k-points) and 19 s (bands at 41 k-points) on 4 vCPUs (Intel Xeon).", "Our DFT code, r²SCAN+SOC single point with band energies (12 atoms, 36 k-points, bands at 10 k-points): 12 s on 16 vCPUs (Intel Xeon).", "Together these used 9.7 vCPU-minutes."]}}